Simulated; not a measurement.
{"formula": "RhNpO4", "space_group": "I4_1md", "property": "relaxed structure and formation energy", "method": {"name": "r²SCAN+U (U = 1 eV on Np)", "program": "dft", "known_error": "On 18 oxides and halides of Np and Pu in our tests, each left out of the fit of its elements' energies, it missed measured formation enthalpies by 0.04 eV per atom on average, but, partly against estimated enthalpies, it put some halides 0.05 to 0.27 too low."}, "notes": ["A learned potential took the relaxation's first steps, and DFT finished it. No distortion of lower symmetry was looked for, except any that an order of spins or orbitals brings, so the crystal may be unstable against one.", "The values with spin–orbit coupling rest on a further run, with no atom moved and the spins started along c. All the others leave it out.", "The hull is built from a list of measured and predicted phases of these elements, in the same method. Most of those were relaxed by a learned potential and then loosely by DFT, which in a few left the potential's cell as it was.", "The energies of the metals with a U, and of O₂, F₂ and Cl₂, each have a shift that is fitted to measured formation enthalpies.", "A label such as O1 counts that element's sites, in the structure's order.", "The formation energy is relative to fcc Rh, Np's fitted energy and O₂'s fitted energy.", "Our list of phases has no other structure of this formula, so none was compared.", "The moments on neptunium are the spins alone, without the orbital moment, which opposes the spin and is usually as large or larger. The real moments on neptunium, and their order, may be quite different, or they may vanish.", "Neptunium has no stable isotope, so this crystal is radioactive.", "The formation energy isn't corrected for spin–orbit coupling.", "In our tests on NpO₂ and PuO₂, the gap in r²SCAN+U was 0.9 to 1.4 eV too narrow (against the measured gaps in McCleskey et al., J. Appl. Phys. 113, 013515, 2013).", "r²SCAN+U can choose the wrong magnetic order, or give one to a crystal that really has none."], "caution": "Some of these results are doubtful; see the notes after them.", "structure": {"cell": {"a": 6.996, "c": 6.269}, "sites": [["Rh", "4a", 0, 0, 0], ["Np", "4a", 0, 0, 0.4939], ["O", "8b", 0, 0.1876, 0.7578], ["O", "8b", 0, 0.2027, 0.2464]], "relaxed_in": "r²SCAN+U (U = 1 eV on Np)", "before_relaxation": {"source": "a calculated one from the Alexandria database", "space_group": "I4_1md", "cell": {"a": 7.057, "c": 6.284}, "sites": [["Rh", "4a", 0, 0, 0], ["Np", "4a", 0, 0, 0.4931], ["O", "8b", 0, 0.191, 0.7536], ["O", "8b", 0, 0.2018, 0.2499]]}}, "values": {"formation_energy_eV_per_atom": -2.242, "energy_above_hull_meV_per_atom": 117, "band_gap_eV": 0.97, "gap_is_direct": false, "least_direct_gap_eV": 1.16, "density_g_per_cm3": 8.74, "volume_Å3_per_atom": 12.79, "magnetic_order": "ferromagnetic", "kind_of_order_is_decided_in_this_method": true, "net_moment_μB_per_formula_unit": 2.0, "band_gap_with_spin_orbit_eV": 0.97, "dimensions_of_bonding": 3, "is_polar": true, "nearest_neighbours_Å": {"Rh–O": 2.01, "Np–O": 2.1}, "neighbours": {"Rh": "6 O (2 at 2.01, 2 at 2.08 and 2 at 2.10 Å) [RhO₆ octahedron, angles 82 to 97°]", "Np": "6 O (2 at 2.10, 2 at 2.11 and 2 at 2.19 Å) [NpO₆ octahedron, angles 77 to 99°]", "O1": "1 Rh at 2.01 Å and 2 Np at 2.11 and 2.19 Å", "O2": "2 Rh at 2.08 and 2.10 Å and 1 Np at 2.10 Å"}, "shortest_distances_of_other_pairs_Å": {"Rh–Np": 3.1, "Rh–Rh": 3.83, "Np–Np": 3.83}, "lowest_mixture_of_other_formulas": [{"formula": "NpO2", "space_group": "Fm-3m", "share_of_atoms": 0.5, "formation_energy_eV_per_atom": -3.662, "structure_is_from": "the Materials Project"}, {"formula": "RhO2", "space_group": "P4_2/mnm", "share_of_atoms": 0.5, "formation_energy_eV_per_atom": -1.055, "structure_is_from": "the Materials Project"}], "energy_above_that_mixture_meV_per_atom": 117}, "notes_on_the_results": {"notes": ["Through its 6 O, Rh shares edges with 2 Np, and corners with 4 Rh (Rh–O–Rh 133°) and 4 Np. Through its 6 O, Np shares edges with 2 Rh, and corners with 4 Rh and 4 Np (Np–O–Np 126°).", "Occupations of the f shells' natural orbitals, out of 1 for each spin, with U = 1 eV on Np: Np, majority 0.99, 0.97, 0.38, 0.27, 0.17, 0.16, 0.06 and minority 0.19, 0.18, 0.15, 0.10, 0.06, 0.05, 0.01. These 5f orbitals are found without spin–orbit coupling, which would mix them, so the real states are combinations of them.", "The electrons with a U may settle in several states, and this is the lowest that a search found in this cell.", "The band gap runs from the top of the valence bands at a point near k = (0.48, 0.44, 0.41) in the minority spin to the bottom of the conduction bands at a point near k = (0, 0, 0.52) in the other. The least direct gap within one spin lies at a point near k = (0.02, 0, 0.56). Here k is in the reciprocal axes of the conventional cell."]}, "run_times": {"relaxation_and_ground_state": ["The learned potential PET-OMat, first guess at the structure, which DFT may not use (12 atoms): 8 s on 4 vCPUs (Intel Xeon).", "r²SCAN+U single point, 14 runs: from 25 s (12 atoms, 32 k-points, spin-polarised, light settings) to 2.8 min (24 atoms, 24 k-points, spin-polarised, light settings) on 4 vCPUs (Intel Xeon), summing to 16 min.", "r²SCAN+U single point, 4 runs (spin-polarised): from 13 s (12 atoms, 4×4×4 k-mesh) to 7.0 min (48 atoms, 64 k-points) on 16 vCPUs (Intel Xeon), summing to 10 min.", "r²SCAN+U search for the lowest filling of the orbitals, 2 runs (12 atoms, 3×3×3 k-mesh, spin-polarised, light settings): 24 s to 5.4 min each on 4 vCPUs.", "r²SCAN+U relaxation (12 atoms, 4×4×4 k-mesh, spin-polarised, 6 steps): 2.1 min on 4 vCPUs (Intel Xeon).", "r²SCAN+U relaxation (12 atoms, 5×5×5 k-mesh, spin-polarised, 2 steps): 24 s on 16 vCPUs (Intel Xeon).", "r²SCAN+U single point with band energies, 2 runs (12 atoms, 256 k-points, spin-polarised): 51 s (bands at 97 k-points) and 54 s (bands at 53 k-points) on 16 vCPUs (Intel Xeon).", "r²SCAN+U single point with band energies, 2 runs (12 atoms, spin-polarised): 53 s (72 k-points, bands at 20 k-points) and 1.9 min (256 k-points, bands at 27 k-points) on 4 vCPUs (Intel Xeon).", "r²SCAN+U+SOC single point with band energies (12 atoms, 72 k-points, bands at 20 k-points): 91 s on 16 vCPUs (Intel Xeon).", "Together these used 5.6 vCPU-hours."]}}